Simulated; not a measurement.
{"formula": "Zn3MoN4", "space_group": "Pmn2_1", "property": "a calculation that gave no result", "of": {"calculation": "a search for hops in a learned potential", "settings": {"ion": "N", "by": "interstitial"}}, "method": {"name": "a search for hops in a learned potential, for the crystal as relaxed in r²SCAN", "program": "UPET 0.3.1, and the DFT code"}, "notes": ["The remaining notes are on the crystal's structure and ground state.", "The gap in r²SCAN is typically 20 to 30% too narrow, by our tests."], "structure": {"cell": {"a": 6.499, "b": 5.622, "c": 5.297}, "sites": [["Zn", "2a", 0, 0.1669, 0], ["Zn", "4b", 0.2486, 0.3323, 0.4989], ["Mo", "2a", 0, 0.8299, 0.5001], ["N", "2a", 0, 0.1429, 0.6163], ["N", "2a", 0, 0.8289, 0.1505], ["N", "4b", 0.2368, 0.6735, 0.6158]], "relaxed_in": "r²SCAN", "starting_structure": "a calculated one from the Materials Project"}, "ground_state": {"method": "r²SCAN", "program": "dft", "energy_above_hull_meV_per_atom": 0, "magnetic_order": "none"}, "notes_on_the_results": {"notes": ["No barrier is given for interstitial N, since the search in the learned potential failed to reach the saddle of a hop that may decide the barrier, and a second search, in PET-OMat, gave no sound path either. So DFT had no sound path to calculate. The search ran in the learned potential PET-MAD, in a supercell of 64 atoms that repeats every 10.1 Å, with the crystal's lattice held. The interstitial and its saddles were then relaxed again in a cell of 256 atoms (15.4 Å), whose energies are given. The potential has no notion of charge. The interstitial can rest in several forms. Form A is at (0.00, 0.95, 0.19), with 1 Mo at 1.92 Å, 1 Zn at 1.95 Å and 1 N at 1.30 Å. Form B, which is 0.01 eV higher, is at (0.00, 0.07, 0.74), with 1 Mo at 1.93 Å, 1 Zn at 1.94 Å and 1 N at 1.30 Å. Form C, which is 0.06 eV higher, is at (0.00, 0.83, 0.03), with 3 Zn at 2.04 to 2.07 Å and 1 N at 1.25 Å. Form D, which is 0.05 eV higher, is at (0.32, 0.30, 0.24), with 1 Mo at 1.92 Å, 1 Zn at 1.93 Å and 1 N at 1.31 Å. Energies are counted from the interstitial's lowest form. The interstitial's lowest hops are one from form A to form C, of 0.69 Å in the bc plane, with its saddle at 0.62 eV; one from form A to form D, in which 2 atoms move, but not in step, by 2.79 and 2.77 Å, at 2.47 eV; one from form A to form D, in which 2 atoms move together, by 2.77 and 0.78 Å, at 2.47 eV; one from form A to form B, in which 2 atoms move together, by 3.31 and 0.78 Å, at 2.57 eV; one from form A to form B, of 2.55 Å in the bc plane, at 2.58 eV. Of 40 candidate hops, 22 were followed to a saddle, and 12 of those proved to be several hops in a row. The search dropped 6 of the 40 beforehand, for lying over about 5 eV halfway or for sliding to another resting place. As the potential relaxes them, without DFT, the hops that it followed to a saddle cross the crystal along a at 2.47 eV, which is at best an upper limit. That figure doesn't count as a value. Halfway along, and roughly relaxed by the potential in the smaller cell, 2 hops whose saddles weren't reached lie at 0.18 eV and 0.99 eV. The search broke down there, so that is no result. Their bands had their highest images at 2.74 eV and 10.87 eV when given up, which is no result either. The search was then repeated with PET-OMat as the potential. As the potential relaxes them, without DFT, the hops that it followed to a saddle cross the crystal in the ac plane at 2.34 eV, which is at best an upper limit. That figure doesn't count as a value. Halfway along, and roughly relaxed by the potential in the smaller cell, one hop whose saddle wasn't reached lies at 0.26 eV. The search broke down there, so that is no result. Its band had its highest image at 5.99 eV when given up, which is no result either. Every barrier, place, length and energy here, but the perfect crystal's, comes from structures that the learned potential relaxed and DFT didn't. Fixed settings of the search for hops, unless a run says otherwise: BFGS relaxes the defect's forms to 0.015 eV/Å or for 150 steps, whichever comes first. Each hop is first relaxed halfway along, in up to 5 of the roomiest ways past the atoms in between. Only hops that may bear on a barrier, and a few more, get a band, by one of those ways. Another way gets one only if its middle lies below that band's top, so a lower way can be missed. A band starts with 5 to 9 images between its ends, and has springs of 1 eV/Å² and the improved tangent. FIRE moves it to 0.3 eV/Å or for 25 steps, and then, with its top image climbing and looser limits for the others, to 0.04 eV/Å or for 80 steps. A band that passes a resting place is split there. A top image that hasn't settled is then moved on its own, by BFGS. A hop is given up if its ends relax to other places, if over 0.12 eV/Å is left on its top image, or if an atom jumps over 2.2 Å between images. In a larger cell BFGS relaxes each form and saddle to 0.01 eV/Å or for 110 steps, with a saddle kept from moving along its unstable mode, or along its band if none is found. It counts as lost there if its fastest atom's distance to one of its 4 nearest neighbours changes by over 0.3 Å. Any band still running 120 minutes into the search is stopped, and so is any relaxation at 180 minutes. Fixed settings of the denser bands in PET-MAD: up to 12 hops that still have no saddle, and may decide the easiest path or the barrier that was asked for, get such bands from two starts, and keep the lower. Those have 7 to 35 images between their ends, whatever number the run has set, and springs of 5 eV/Å². FIRE moves them whole for up to 250 steps, and only then do their top images climb, by BFGS. They are given up 220 minutes into the search, and in this potential the search's other two limits on time are 180 minutes longer than usual. Within one search, any second potential only recalculates the energies, with no atom moved, and its figures aren't given here."]}, "run_times": {"this_calculation": ["The learned potential PET-MAD, relaxations and nudged elastic bands for an interstitial's hops, then single points of the smaller cell in PET-OMat (65 atoms, at least 22 paths, minima and saddles relaxed again with 257 atoms): 4.4 h on 16 vCPUs (AMD EPYC).", "The learned potential PET-OMat, relaxations and nudged elastic bands for an interstitial's hops, then single points of the smaller cell in PET-MAD (65 atoms, at least 18 paths, minima and saddles relaxed again with 257 atoms): 4.9 h on 16 vCPUs (AMD EPYC).", "Together these used 149 vCPU-hours."]}}